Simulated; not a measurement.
{"formula": "RbBrCl", "space_group": "I4/mmm", "property": "orbital make-up of the electronic states", "method": {"name": "r²SCAN+rVV10, with Löwdin's projections of the states", "program": "our DFT code", "known_error": "In our tests on 61 crystals, our DFT code and VASP agreed within 0.05 eV on a centre and 1 point on a share nine times in ten, but another choice of orbitals often changes a share by 10 to 60% of itself, and typically moves a centre by 0.1 eV, or by 0.3 for an early metal's d and 0.7 for a metal's p."}, "notes": ["Our DFT code projects the states on free atoms' orbitals, made orthogonal by Löwdin's method, and our own script averages over energy, so counts and shares are approximate.", "A shell's centre is the mean energy of the middle 80% of its filled states, over all its element's atoms, and its marks are the means around their 10% and 90% points. Its count includes its share of the bonds, so a formally empty shell has one too.", "Energies are from the valence-band top, and states are counted down to −17 eV. A shell may have gaps between its marks, so its centre is a mean and needn't be a level. Weight in a distant band can pull a mark far out, and the centre too.", "The shares of the highest filled and the lowest empty state are means over any states that are degenerate with them. Those within 0.3 eV can differ, since a flatter band nearby can outweigh that state.", "The rest of the states lies in shells that aren't named, such as most elements' outer s, or in no orbital, as between the atoms. Most metals' empty p shells aren't projected on, so their neighbours' counts and shares take in part of that weight.", "These states are calculated without spin–orbit coupling, which would split Br 4p and Rb 4p.", "The remaining notes are on the crystal's structure and ground state.", "The gap of a halide in r²SCAN+rVV10 is typically 25 to 35% too narrow, by our tests."], "values": {"filled_shells": {"Rb 4p": {"electrons_per_atom": 6.0, "centre_eV": -8.68, "lower_mark_eV": -8.8, "upper_mark_eV": -8.6}, "Br 4p": {"electrons_per_atom": 5.1, "centre_eV": -1.76, "lower_mark_eV": null, "upper_mark_eV": -0.2}, "Cl 3p": {"electrons_per_atom": 5.7, "centre_eV": -0.83, "lower_mark_eV": -1.8, "upper_mark_eV": -0.2}}, "shares_within_0.3_eV_of_the_valence_band_top_percent": {"Cl 3p": 57, "Br 4p": 41, "the rest": 2}, "shares_within_0.3_eV_of_the_conduction_band_bottom_percent": {"Br 4p": 77, "Cl 3p": 18, "the rest": 5}, "shares_of_the_highest_filled_state_percent": {"Cl 3p": 86, "Br 4p": 10, "the rest": 4}, "shares_of_the_lowest_empty_state_percent": {"Br 4p": 73, "Cl 3p": 14, "the rest": 13}}, "structure": {"cell": {"a": 4.467, "c": 21.244}, "sites": [["Rb", "4e", 0, 0, 0.1557], ["Br", "4e", 0, 0, 0.4426], ["Cl", "4e", 0, 0, 0.3097]], "relaxed_in": "r²SCAN+rVV10", "starting_structure": "a calculated one from the Alexandria database"}, "ground_state": {"method": "r²SCAN+rVV10", "program": "our DFT code", "energy_above_hull_meV_per_atom": 21, "magnetic_order": "none"}, "notes_on_the_results": {"notes": ["Part of Br 4p lies far down, among the s bands, which pull its lower mark down to −4.2 eV, so that isn't given as a value.", "The highest energy at which Rb 4p holds most of the states is −8.55 eV, and the next band begins 4.25 eV above that.", "The remaining notes are on the crystal's structure and ground state.", "The crystal's relaxation began in space group C2/m with 6 atoms in the primitive cell, and ended within 0.03 Å of the higher symmetry of space group I4/mmm."]}, "run_times": {"this_property": ["Our DFT code, r²SCAN+rVV10 single point with density of states (6 atoms, 6×6×6 k-mesh, 13×13×13 k-mesh for the density of states): 31 s on 16 vCPUs (Intel Xeon)."]}}